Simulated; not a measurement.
{"formula": "Cs6AuH2Br3", "space_group": "C2/m", "property": "refractive index and optical absorption", "method": {"name": "r²SCAN+rVV10 by independent particles, moved to HSE06's gap, without excitons, local fields, phonons or spin–orbit coupling", "program": "dft", "known_error": "In our tests on 54 crystals with direct gaps over 1.2 eV, it missed the refractive index measured below the gap by 3% on average, while Abbe numbers were about a quarter too high, and absorption near the edge was often only half the measured."}, "notes": ["If p, d or f levels of Au form a band edge, spin–orbit coupling mixes them, which can brighten a weak or forbidden transition, though not one that parity forbids, and can shrink the spread between polarisations.", "The onsets share the error of HSE06's gap. In our tests on 150 semiconductors to which it gave 1 to 4 eV, HSE06 missed the measured gap by 0.3 eV on average, and was up to about 1 eV too narrow in ionic ones.", "Coordinates of k are in the reciprocal axes of the conventional cell.", "The remaining notes are on the crystal's structure and ground state.", "In our tests on compounds of Rh, Ir, Pd, Pt or Au with oxygen or a halogen, the gap in r²SCAN+rVV10 was typically 30 to 50% narrower than HSE06's, which may itself be too wide."], "caution": "Some of these results are doubtful; see the notes after them.", "values": {"refractive_index_at_long_wavelengths": 1.72, "electronic_permittivity": 2.96, "refractive_index_at_589_nm": 1.77, "birefringence_at_long_wavelengths": 0.002, "birefringence_at_589_nm": 0.002, "abbe_number": 20, "onset_of_direct_absorption_at_1_per_μm_eV": 3.8, "onset_above_band_gap_eV": 0.2, "onset_of_direct_absorption_at_10_per_μm_eV": 4.48, "direct_absorption_at_589_nm_per_μm": 0, "efficiency_of_an_ideal_solar_cell_0.5_μm_thick_by_direct_absorption_percent": 0.3}, "structure": {"cell": {"a": 21.368, "b": 4.906, "c": 9.865, "beta": 103.54}, "sites": [["Cs", "4i", 0.1689, 0, 0.1076], ["Cs", "4i", 0.1736, 0, 0.569], ["Cs", "4i", 0.4874, 0, 0.7444], ["Au", "2a", 0, 0, 0], ["H", "4i", 0.3286, 0, 0.6589], ["Br", "2c", 0, 0, 0.5], ["Br", "4i", 0.3388, 0, 0.167]], "relaxed_in": "r²SCAN+rVV10", "starting_structure": "a calculated one from the Alexandria database"}, "ground_state": {"method": "r²SCAN+rVV10", "program": "dft", "energy_above_hull_meV_per_atom": 62, "magnetic_order": "none"}, "notes_on_the_results": {"notes": ["Every transition is moved up by 0.68 eV, which makes the least direct gap 3.64 eV, as in HSE06. The band gap in HSE06 is 3.60 eV, and without phonons nothing is absorbed between the two.", "The transition across r²SCAN+rVV10's least direct gap, at the zone-boundary point k = (1, 0, −0.5), is forbidden or nearly so: its Kane energy 2|p|²/m is under 0.01 eV. The first transition at that point whose mean Kane energy is 1 eV or more lies 0.74 eV higher.", "Some polarisation reaches 1 per μm at 3.75 eV, and at 4.14 eV all of them do, a spread of 0.39 eV. The first polarisation lies at 5° from a and the last along b, 90° apart.", "Up to 11 eV, the mean ε₂, smoothed by 0.1 eV, has peaks of 3.2 at 5.0 eV, 2.4 at 6.1 eV, 2.7 at 7.0 eV and 2.0 at 8.8 eV.", "Spin–orbit coupling, which is left out, narrows the least direct gap by 0.08 eV, and may move the onsets by as much."]}, "run_times": {"this_property": ["HSE06 single point with band energies (12 atoms, 30 k-points, bands at 7 k-points): 38 s on 32 vCPUs (Intel Xeon).", "r²SCAN+rVV10 single point with independent-particle optics (12 atoms, 36 k-points, 132 bands, k·p interpolation between the k-points): 1.9 min on 4 vCPUs (Intel Xeon).", "r²SCAN+rVV10 single point with independent-particle optics (12 atoms, 36 k-points, 1 k-point for the optics, 33 empty bands): 45 s on 4 vCPUs (Intel Xeon).", "Together these used 31 vCPU-minutes."]}}